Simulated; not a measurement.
{"formula": "Pd2Sn8Sb", "space_group": "P1", "property": "plasma frequency and Fermi velocity", "method": {"name": "r²SCAN", "program": "The DFT code and BoltzTraP2 26.3.1", "known_error": "In our tests on 28 metals, its plasma frequencies missed the measured ones by 13% in the median and were mostly too high, most of all in the magnets Fe and FeSn, at 1.7 and 2.6 times the measured."}, "notes": ["BoltzTraP2 interpolated the bands from 8875 irreducible k-points. The sums over the Fermi surface are at 300 K, without spin–orbit coupling. The plasma frequency is Drude's, unscreened. All electrons are taken to have one mean free path λ, which isn't calculated. Correlations that make electrons heavier are left out.", "The remaining notes are on the crystal's structure and ground state.", "r²SCAN puts grey tin, the reference for Sn, about 0.1 eV per atom too far below white tin, the metal (against the real difference in Mehl et al., arXiv:2010.07168). So a metal's formation energy can be about 0.1 eV too high for each Sn atom, as our fit to measured intermetallics also finds, with a wide scatter. That changes its energy above the hull only where elemental Sn is a competing phase."], "caution": "The crystal's structure or ground state is in some doubt; see the notes after the results.", "values": {"plasma_frequency_eV": 3.45, "rms_fermi_velocity_1e5_m_per_s": 5.71, "resistivity_times_mean_free_path_1e-16_ohm_m2": 25.6, "lowest_plasma_frequency_eV": 3.17, "highest_plasma_frequency_eV": 3.71, "resistivity_times_mean_free_path_along_best_axis_1e-16_ohm_m2": 22.8, "resistivity_times_mean_free_path_along_worst_axis_1e-16_ohm_m2": 29.4}, "structure": {"cell": {"a": 5.167, "b": 6.528, "c": 8.894, "alpha": 85.53, "beta": 81.65, "gamma": 75.48}, "sites": [["Pd", "1a", 0, 0, 0], ["Pd", "1a", 0.3881, 0.9664, 0.7258], ["Sn", "1a", 0.4063, 0.6435, 0.952], ["Sn", "1a", 0.4095, 0.7486, 0.4732], ["Sn", "1a", 0.4659, 0.1743, -0.0222], ["Sn", "1a", 0.5731, 0.2687, 0.5478], ["Sn", "1a", 0.7756, 0.7011, 0.1685], ["Sn", "1a", 0.9246, 0.7891, 0.7409], ["Sn", "1a", 0.9757, 0.0338, 0.3115], ["Sn", "1a", 0.9714, 0.3174, 0.7568], ["Sb", "1a", 0.2323, 0.3825, 0.2725]], "relaxed_in": "r²SCAN", "starting_structure": "a calculated one from the Alexandria database"}, "ground_state": {"method": "r²SCAN", "program": "dft", "energy_above_hull_meV_per_atom": 130, "magnetic_order": "none"}, "notes_on_the_results": {"notes": ["The plasma frequency is 3.71 eV at 3° from [111], 3.45 at 29° from the normal to the bc plane and 3.17 at 25° from [01−1], with a root mean square of 3.45. On their own k-mesh, these sums have 0.36 states per eV and atom at the Fermi level.", "The resistivity times λ is 22.8 × 10⁻¹⁶ Ω m² at 10° from [111], 25.6 at 27° from [10−1] and 29.4 at 24° from [01−1], with a harmonic mean of 25.6.", "The remaining notes are on the crystal's structure and ground state.", "The crystal's relaxation moved far from the starting structure."]}, "run_times": {"this_property": ["r²SCAN single point with band energies, 15 runs (11 atoms, 168 k-points): from 60 s (bands at 141 k-points) to 4.1 min (bands at 1,479 k-points) on 16 vCPUs (Intel Xeon), summing to 35 min.", "BoltzTraP2, band interpolation and Boltzmann transport, 4 runs (11 atoms, 5 bands): from 4 s (141 irreducible k-points) to 44 s (2,942 irreducible k-points) on 4 vCPUs (Intel Xeon), summing to 59 s.", "BoltzTraP2, band interpolation and Boltzmann transport (11 atoms, 5 bands, 8,875 irreducible k-points): 3.0 min on 32 vCPUs (AMD EPYC).", "Together these used 11 vCPU-hours."]}}